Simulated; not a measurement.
{"formula": "C4H7ClN2Na2O4S", "space_group": "Imma", "property": "electronic permittivity and Born charges", "method": {"name": "HSE06 perturbation theory, with the ions held, on the structure from r²SCAN+rVV10", "program": "dft", "known_error": "In our tests of HSE06 on 19 crystals without moments, the electronic permittivity was typically 2% from the measured one, and at worst 35% too low, but no tested crystal was molecular or hydrogen-bonded."}, "notes": ["The indices and the reflectance, at normal incidence, hold well below the gap and above the vibrations, and the polarisability is by Clausius and Mossotti's relation. A single permittivity is a mean over directions, and the single index and the reflectance follow from the mean electronic permittivity. The principal indices are listed lowest first, and the birefringence is their spread.", "Tensors have x along a and y in the plane of a and b, and a Born tensor is that of the atom at its site's listed position, with a row for each direction of the field. An element's sites are numbered in the structure's order.", "The structure's stability wasn't tested in HSE06.", "The remaining notes are on the crystal's structure and ground state.", "The gap in r²SCAN+rVV10 is typically 20 to 30% too narrow, by our tests."], "values": {"electronic_permittivity": 2.7, "refractive_index": 1.64, "principal_refractive_indices": [1.463, 1.678, 1.774], "birefringence": 0.311, "reflectance_below_the_gap": 0.059, "electronic_polarisability_Å3_per_formula_unit": 20.2, "electronic_permittivity_tensor": [[2.14, 0, 0], [0, 2.82, 0], [0, 0, 3.15]], "born_charges_e": [{"site": "Na", "mean": 1.15, "tensor": [[1.08, 0, 0.1], [0, 1.35, 0], [0.18, 0, 1.03]]}, {"site": "C1", "mean": 1.66, "tensor": [[0.17, 0, 0], [0, 1.01, 0], [0, 0, 3.8]]}, {"site": "C2", "mean": -0.97, "tensor": [[-0.55, 0, 0], [0, -1.86, 0], [0, 0, -0.5]]}, {"site": "C3", "mean": 1.79, "tensor": [[0.47, 0, 0], [0, 2.8, -0.19], [0, -0.62, 2.09]]}, {"site": "O1", "mean": -1.15, "tensor": [[-0.91, 0, 0], [0, -1.05, 0.03], [0, -0.13, -1.5]]}, {"site": "O2", "mean": -1.56, "tensor": [[-0.71, 0, 0], [0, -2.44, 0.64], [0, 0.81, -1.54]]}, {"site": "N", "mean": -1.3, "tensor": [[-0.3, 0, 0], [0, -1.27, 0.28], [0, 0.99, -2.33]]}, {"site": "H1", "mean": 0.13, "tensor": [[0.28, 0, 0], [0, 0.06, 0], [0, 0, 0.05]]}, {"site": "H2", "mean": 0.67, "tensor": [[0.4, 0, 0], [0, 0.34, -0.39], [0, -0.18, 1.26]]}, {"site": "H3", "mean": 0.55, "tensor": [[0.34, 0, 0], [0, 0.61, 0.34], [0, 0.47, 0.71]]}, {"site": "H4", "mean": 0.55, "tensor": [[0.27, 0, 0], [0, 1.16, 0.35], [0, 0.23, 0.23]]}, {"site": "S", "mean": -1.07, "tensor": [[-0.35, 0, 0], [0, -0.57, 0], [0, 0, -2.3]]}, {"site": "Cl", "mean": -1.14, "tensor": [[-0.82, 0, 0], [0, -1.64, -0.31], [0, -0.22, -0.94]]}]}, "structure": {"cell": {"a": 6.419, "b": 16.696, "c": 8.745}, "sites": [["Na", "8g", 0.25, 0.0061, 0.25], ["C", "4e", 0, 0.25, 0.0371], ["C", "4e", 0, 0.25, 0.3585], ["C", "8h", 0, 0.1773, 0.279], ["O", "8h", 0, 0.0812, 0.6475], ["O", "8h", 0, 0.1078, 0.3363], ["N", "8h", 0, 0.1816, 0.1198], ["H", "4e", 0, 0.25, 0.4821], ["H", "8h", 0, 0.0964, 0.539], ["H", "8h", 0, 0.1307, 0.7064], ["H", "8h", 0, 0.1284, 0.0616], ["S", "4e", 0, 0.25, 0.8459], ["Cl", "4a", 0, 0, 0]], "relaxed_in": "r²SCAN+rVV10", "starting_structure": "a measured one from the Crystallography Open Database"}, "ground_state": {"method": "r²SCAN+rVV10", "program": "dft", "energy_above_hull_meV_per_atom": 73, "magnetic_order": "none"}, "run_times": {"this_property": ["HSE06 single point (42 atoms, 9 k-points): 24 s on 16 vCPUs (Intel Xeon).", "HSE06 DFPT permittivity and Born charges with their ground state (42 atoms, 9 k-points): 5.3 min on 16 vCPUs (AMD EPYC).", "Together these used 92 vCPU-minutes."]}}